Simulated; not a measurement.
{"formula": "CsVO3", "space_group": "Pbcm", "property": "relaxed structure and ground state", "method": {"name": "revPBE+D3", "program": "dft", "in_general": "The crystal is relaxed with density functional theory in a plane-wave PAW code, using revPBE+D3, with spin. That is revPBE, a GGA functional, with the D3(BJ) correction for dispersion forces. DFT starts from a learned potential's guess (PET-MAD or PET-OMat) where that lies near the starting structure, and from the starting structure too where the guess goes far. A few collinear magnetic orders are tried wherever a moment survives, and the relaxation keeps the starting symmetry unless such an order lowers it. All this is at 0 K, for perfectly ordered crystals, without zero-point energy, spin–orbit coupling or a Hubbard U."}, "values": {"volume_Å3_per_atom": 20.09, "density_g_per_cm3": 3.83, "formation_energy_eV_per_atom": -2.253, "band_gap_eV": 3.1, "least_direct_gap_eV": 3.13, "magnetic_order": "none"}, "structure": {"cell": {"a": 5.573, "b": 12.349, "c": 5.838}, "sites": [["Cs", "4d", 0.0843, 0.0994, 0.25], ["V", "4d", 0.4501, 0.828, 0.25], ["O", "4c", 0.4583, 0.25, 0], ["O", "4d", 0.1556, 0.8472, 0.25], ["O", "4d", 0.4108, 0.4457, 0.25]], "relaxed_in": "revPBE+D3", "starting_structure": "a measured one from the Crystallography Open Database", "before_relaxation": {"space_group": "Pbcm", "cell": {"a": 5.393, "b": 12.249, "c": 5.786}, "sites": [["Cs", "4d", 0.0817, 0.099, 0.25], ["V", "4d", 0.4511, 0.8277, 0.25], ["O", "4c", 0.4545, 0.25, 0], ["O", "4d", 0.1512, 0.8459, 0.25], ["O", "4d", 0.4099, 0.4467, 0.25]]}}, "measured": ["Measured at an unlisted temperature: a = 5.393 Å, b = 12.249 Å and c = 5.786 Å (Hawthorne and Calvo, Journal of Solid State Chemistry 22, 157, 1977; COD 1527493). The relaxed volume is 5.1% larger. In the measured cell, the relaxed fractional coordinates put every atom within 0.03 Å of its measured place."], "notes_on_the_results": {"notes": ["Relaxed CsVO₃: space group Pbcm, 20 atoms in the primitive cell, 20.09 Å³ per atom, 3.83 g/cm³", "Neighbours: Cs has 10 O at 3.14 to 3.48 Å. V has 4 O (1 at 1.65, 1 at 1.66 and 2 at 1.82 Å) [VO₄ tetrahedron, uneven bonds]. O1 has 2 V at 1.82 Å (147° apart) and 2 Cs at 3.15 Å. O2 has 1 V at 1.66 Å and 4 Cs (1 at 3.14, 2 at 3.28 and 1 at 3.34 Å). O3 has 1 V at 1.65 Å and 4 Cs (1 at 3.35, 1 at 3.39 and 2 at 3.48 Å). The shortest V–V distance is 3.50 Å, Cs–V 3.83 Å and Cs–Cs 3.93 Å.", "Formation energy: −2.253 eV per atom, from bcc Cs (space group Im-3m), bcc V (space group Im-3m) and O₂ molecules.", "Magnetism: no moments survive from a start with parallel spins.", "Band gap (revPBE+D3): 3.10 eV, indirect, from a point near k = (0.5, 0, 0.33) to the zone-boundary point k = (0.5, 0, 0). The least direct gap is 3.13 eV, at the zone-boundary point k = (0.5, 0, 0). Here k is in the reciprocal axes of the conventional cell."]}, "run_times": {"this_calculation": ["revPBE+D3 single point, 2 runs (20 atoms): 18 s (24 k-points, spin-polarised) and 18 s (100 k-points) on 4 vCPUs (AMD EPYC).", "revPBE+D3 relaxation (20 atoms, 24 k-points, 6 steps): 18 s on 4 vCPUs (AMD EPYC).", "revPBE+D3 single point with band energies (20 atoms, 24 k-points, bands at 58 k-points): 30 s on 16 vCPUs (Intel Xeon).", "revPBE+D3 single point with band energies, 2 runs (20 atoms, 24 k-points): 9 s (bands at 6 k-points) and 18 s (bands at 11 k-points) on 4 vCPUs (AMD EPYC).", "s-dftd3, D3 dispersion energies at several volumes (20 atoms): 2 s on 4 vCPUs (AMD EPYC).", "Together these used 14 vCPU-minutes."]}}